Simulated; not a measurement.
{"formula": "ZrNiSn", "space_group": "F-43m", "property": "relaxed structure and ground state", "method": {"name": "optB88-vdW", "program": "VASP 6.6.1", "in_general": "The crystal is relaxed with density functional theory in VASP, a plane-wave PAW code, using optB88-vdW, a nonlocal van der Waals functional, with spin. DFT starts from a learned potential's guess (PET-MAD or PET-OMat) where that lies near the starting structure, and from the starting structure too where the guess goes far. A few collinear magnetic orders are tried wherever a moment survives, and the relaxation keeps the starting symmetry unless such an order lowers it. All this is at 0 K, for perfectly ordered crystals, without zero-point energy, spin–orbit coupling or a Hubbard U. VASP gives the energies, forces and stresses, and our own optimiser moves the atoms and the cell, with the stress corrected for the finite cutoff."}, "structure": {"cell": {"a": 6.14}, "sites": [["Zr", "4a", 0, 0, 0], ["Ni", "4c", 0.25, 0.25, 0.25], ["Sn", "4b", 0.5, 0.5, 0.5]], "relaxed_in": "optB88-vdW", "starting_structure": "a calculated one from the Materials Project", "before_relaxation": {"space_group": "F-43m", "cell": {"a": 6.115}, "sites": [["Zr", "4a", 0, 0, 0], ["Ni", "4c", 0.25, 0.25, 0.25], ["Sn", "4b", 0.5, 0.5, 0.5]]}}, "values": {"volume_Å3_per_atom": 19.29, "density_g_per_cm3": 7.71, "formation_energy_eV_per_atom": -0.713, "band_gap_eV": 0.49, "least_direct_gap_eV": 0.89, "magnetic_order": "none"}, "notes_on_the_results": {"notes": ["Relaxed ZrNiSn: space group F-43m, 3 atoms in the primitive cell, 19.29 Å³ per atom, 7.71 g/cm³", "Neighbours: Zr has 4 Ni at 2.66 Å and 6 Sn at 3.07 Å. Ni has 4 Zr at 2.66 Å and 4 Sn at 2.66 Å. Sn has 4 Ni at 2.66 Å and 6 Zr at 3.07 Å.", "Formation energy: −0.713 eV per atom, from hcp Zr (space group P6_3/mmc), ferromagnetic fcc Ni (space group Fm-3m) and grey Sn (space group Fd-3m).", "Magnetism: no moments survive from a start with parallel spins.", "Band gap (optB88-vdW): 0.49 eV, indirect, from Γ to X. The least direct gap is 0.89 eV, at X."]}, "run_times": {"this_calculation": ["VASP, optB88-vdW single point, 3 runs (3 atoms): from 20 s (5×5×5 k-mesh, spin-polarised, light settings) to 27 s (7×7×7 k-mesh) on 16 vCPUs (AMD EPYC), summing to 70 s.", "The learned potential PET-OMat, finite-difference Hessian to precondition DFT's relaxation (3 atoms): 8 s on 4 vCPUs (Intel Xeon).", "VASP, optB88-vdW relaxation (3 atoms, 6×6×6 k-mesh, 3 steps): 40 s on 16 vCPUs (AMD EPYC).", "VASP, optB88-vdW single point with band energies (3 atoms, 7×7×7 k-mesh, bands at 96 k-points): 30 s on 16 vCPUs (AMD EPYC).", "Together these used 38 vCPU-minutes."]}}